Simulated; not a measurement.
{"formula": "PaHCl", "space_group": "R-3m", "property": "relaxed structure and formation energy", "method": {"name": "r²SCAN+rVV10", "program": "dft", "known_error": "On compounds of Pa to Cm in our tests, with or without rVV10, it missed over 50 measured formation enthalpies by 0.07 to 0.08 eV per atom and 147 volumes by 2.2% on average. Its competing phases and elements may have used any of our builds. Put on one zero, their energies agreed within 0.13 meV per atom in nine of ten, but about one magnetic run in fifty ended in another state."}, "notes": ["A learned potential took the relaxation's first steps, and DFT finished it. No distortion of lower symmetry was looked for, except any that an order of spins or orbitals brings, so the crystal may be unstable against one.", "The values with spin–orbit coupling rest on a further run, with no atom moved and the spins started along c. All the others leave it out. With Pa to Cm we haven't tested the coupling's effect on the formation energy against measurement, and it can differ much between functionals and between programs.", "The hull is built from a list of measured and predicted phases of these elements, in the same method. Most of those were relaxed by a learned potential and then loosely by DFT, which in a few left the potential's cell as it was.", "In our tests the cohesive energies of Th to Cm missed by up to 1 eV per atom.", "The states at the Fermi level are averaged over about 0.1 eV.", "The formation energy leaves out zero-point energy, which matters with so much hydrogen.", "The formation energy is relative to tetragonal Pa, H₂ molecules and Cl₂ molecules.", "Our list of phases has no other structure of this formula, so none was compared.", "Few compounds of Pa have been made, so a missing competing phase is likelier than usual.", "A partly filled 5f shell has several states in r²SCAN, and a calculation can end in one that is up to 0.1 eV per atom above the lowest, with another gap and another ranking of the magnetic orders. In our tests, r²SCAN's volumes for metals with moments on uranium, plutonium or americium ran from 6% too small to 15% too large.", "Protactinium has no stable isotope, so this crystal is radioactive.", "DFT can miss strong correlation in the 5f bands of protactinium, so the real states at the Fermi level may be quite different.", "Without a U, r²SCAN+rVV10 can turn an insulating oxide or halide with moments into a metal.", "r²SCAN+rVV10 can give a metal moments that are too large, or that the real one lacks, and can choose the wrong order."], "caution": "Some of these results are doubtful; see the notes after them.", "structure": {"cell": {"a": 3.41, "c": 31.467}, "sites": [["Pa", "6c", 0, 0, 0.2212], ["H", "6c", 0, 0, 0.1487], ["Cl", "6c", 0, 0, 0.3815]], "relaxed_in": "r²SCAN+rVV10", "before_relaxation": {"source": "a calculated one from the Alexandria database", "space_group": "R-3m", "cell": {"a": 3.39, "c": 33.298}, "sites": [["Pa", "6c", 0, 0, 0.2186], ["H", "6c", 0, 0, 0.1499], ["Cl", "6c", 0, 0, 0.387]]}}, "values": {"formation_energy_eV_per_atom": -1.089, "energy_above_hull_meV_per_atom": 73, "cohesive_energy_eV_per_atom": 4.59, "band_gap_eV": 0.0, "states_at_fermi_level_per_eV_per_atom": 0.63, "unenhanced_sommerfeld_coefficient_mJ_per_K2_per_mol_of_atoms": 1.48, "density_g_per_cm3": 8.41, "volume_Å3_per_atom": 17.61, "magnetic_order": "ferromagnetic", "kind_of_order_is_decided_in_this_method": false, "net_moment_μB_per_formula_unit": 0.94, "formation_energy_with_spin_orbit_eV_per_atom": -1.095, "band_gap_with_spin_orbit_eV": 0.0, "states_at_fermi_level_with_spin_orbit_per_eV_per_atom": 0.72, "dimensions_of_bonding": 2, "is_polar": false, "nearest_neighbours_Å": {"H–H": 2.27, "Pa–H": 2.28, "Pa–Cl": 2.82}, "neighbours": {"Pa": "4 H at 2.28 Å and 3 Cl at 2.82 Å", "H": "3 H at 2.27 Å and 4 Pa at 2.28 Å", "Cl": "3 Pa at 2.82 Å"}, "shortest_distances_of_other_pairs_Å": {"Pa–Pa": 3.41}, "lowest_mixture_of_other_formulas": [{"formula": "PaCl3", "space_group": "P6_3/m", "share_of_atoms": 0.444, "formation_energy_eV_per_atom": -2.192, "structure_is_by_analogy": true}, {"formula": "PaH3", "space_group": "Pm-3n", "share_of_atoms": 0.444, "formation_energy_eV_per_atom": -0.423, "structure_is_from": "the Materials Project"}, {"formula": "Pa", "share_of_atoms": 0.111}], "energy_above_that_mixture_meV_per_atom": 73}, "notes_on_the_results": {"notes": ["Through its 4 H and 3 Cl, Pa shares edges with 9 Pa.", "The strongest bonds, judged by their lengths, form layers, and the shortest contact between those is Cl–Cl at 3.61 Å.", "The moments on protactinium are the spins alone, without the orbital moment, which opposes the spin and is usually as large or larger. The real moments on protactinium, and their order, may be quite different, and in many such metals they vanish.", "The magnetic order is undecided, since the lowest states are too close to rank with confidence."]}, "run_times": {"relaxation_and_ground_state": ["The learned potential PET-MAD, first guess at the structure, which DFT may not use (6 atoms): 15 s on 4 vCPUs (AMD EPYC).", "r²SCAN+rVV10 single point, 7 runs (6 atoms): from 6 s (432 k-points, light settings) to 28 s (512 k-points, spin-polarised, light settings) on 4 vCPUs (Intel Xeon), summing to 1.8 min.", "r²SCAN+rVV10 single point, 10 runs (spin-polarised, light settings): from 6 s (12 atoms, 196 k-points) to 4.1 min (24 atoms, 400 k-points) on 16 vCPUs, summing to 6.6 min.", "r²SCAN+rVV10 relaxation, 5 runs (spin-polarised): from 9 s (6 atoms, 1,024 k-points, 5 steps) to 50 s (12 atoms, 512 k-points, 7 steps) on 16 vCPUs, summing to 2.3 min.", "r²SCAN+rVV10 single point with band energies (6 atoms, 1,024 k-points, bands at 208 k-points, spin-polarised): 8 s on 16 vCPUs (AMD EPYC).", "r²SCAN+rVV10 single point with density of states (6 atoms, 196 k-points, 1,568-point k-mesh for the density of states, spin-polarised): 15 s on 16 vCPUs (Intel Xeon).", "r²SCAN+rVV10+SOC single point with density of states (6 atoms, 196 k-points, 1,568-point k-mesh for the density of states): 23 s on 16 vCPUs (Intel Xeon).", "Together these used 2.7 vCPU-hours."]}}